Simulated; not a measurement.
{"material": "Tl on ZnO(10-10)", "family": "contacts to zinc oxide and gallium oxide", "design": {"semiconductor": "ZnO", "face": "(10-10)", "contact": "Tl"}, "name": "Tl on ZnO(10-10)", "semiconductor": "ZnO", "semiconductor_face": "(10-10)", "contact": "Tl", "contact_structure": "hcp", "contact_space_group": "P6_3/mmc", "spin": "none, so any magnetic order is left out", "terminating_element": null, "segregated_element": null, "method": "Periodic cells of alternating semiconductor and contact, each with two interfaces and its own orientation of the contact, which takes the strain. The learned potential PET-MAD chose each cell's endings and arrangement. Our DFT code then relaxed all but the semiconductor's middle in r²SCAN (PAW, 480 eV). A barrier joins r²SCAN's Fermi level to the bulk's HSE06 band edges through the electrostatic potential in that middle, with spin–orbit coupling in the valence edge. It and the interface energy are means of the cell's two interfaces. The interface energy is against the bulk semiconductor and the strained contact, whose strain energy is the learned potential's, at the chemical potentials given, which are in the middle of any range that is left free, and against the pure element for any added atoms. That with no reservoir has each cell at the potentials that favour it least, of those that the two crystals allow. A relaxation has settled once its forces are under 0.12 eV/Å and the next step promises under 0.03 eV, or once they are under 0.35 eV/Å and two steps have gained under 0.03 eV.", "check_against_measurements": {"summary": "This method failed its comparison with measurements on such contacts. Against published electron barriers of 28 contacts on ZnO and β-Ga₂O₃, it was 0.57 eV off (root mean square), and 0.28 eV too low on average. The difference between two contacts was 0.75 eV off, which is worse than the 0.25 eV of predicting none, as it makes barriers vary with the metal far more than measured ones do. Compounds and interface energies are unchecked. That comparison came before the search was made to favour stoichiometric faces, and a rerun of most of its cases was still worse than predicting none. The calculated gaps of ZnO and β-Ga₂O₃ are only 2.50 and 4.19 eV, against a measured 3.35 (as quoted in Allen's thesis, University of Canterbury, 2008) and 4.88 (as quoted by Mock et al., Physical Review B 96, 245205, 2017), so hole barriers are probably too low. So these values are this method's, and aren't known to be a real contact's.", "properties": {}}, "notes": ["every interface is clean and at 0 K; the search lets the outer 3 to 4 Å of each crystal mix, which for a reactive metal can take up most or all of the contact, as that may be only 11 Å thick", "the search is short and can miss the lowest arrangement, and the barriers have no image lowering or band bending", "the k-mesh is shifted to leave out the zone's centre, so states at a band's very edge aren't sampled; a negative barrier means that the Fermi level lies in the band, and its size is rough", "VASP supplied the band edges' small steps from the k-mesh to the true extrema, and the spin–orbit shift", "in choosing the cells, any more or less O than a stoichiometric face has was priced at whichever end of the semiconductor's range of chemical potentials favours it least"], "caution": "Some of these results are doubtful; see the notes after them.", "electron_barrier_eV": 0.08, "hole_barrier_eV": 2.42, "hse06_band_gap_eV": 2.5, "interface_energy_J_per_m2": 0.94, "interface_energy_with_no_reservoir_J_per_m2": 0.94, "values_are": "means over the cells", "cells_without_a_result": 0, "barrier_standard_error_eV": 0.19, "barrier_standard_error_is": "from the 0.27 eV by which such a contact's cells usually scatter", "chemical_potentials_against_the_elements_eV": {"Zn": -1.64, "O": -1.64, "Tl": 0.0}, "cells": [{"contact_face": "(10-11)", "contact_strains_percent": [1.9, -1.4], "area_angstrom2": 67.7, "formula": "O64Tl30Zn64", "electron_barrier_eV": -0.02, "hole_barrier_eV": 2.52, "interface_energy_J_per_m2": 0.93, "k_mesh": [4, 4, 1], "largest_force_eV_per_angstrom": 0.057, "relaxation_settled": true, "thickest_mixed_layer_angstrom": 0.0, "contact_atoms": 30, "contact_atoms_over_3.6_angstrom_from_the_semiconductors": 18, "structure_from_the_learned_potential": {"lattice_angstrom": [[6.478, 5.226, 0.0], [-6.478, 5.226, 0.0], [2.767, -0.818, 36.343]], "species": ["Tl", "Tl", "Tl", "Tl", "Tl", "Tl", "Tl", "Tl", "Tl", "Tl", "Tl", "Tl", "O", "O", "O", "O", "Zn", "Zn", "Zn", "Zn", "O", "Zn", "O", "O", "O", "Zn", "Zn", "Zn", "O", "Zn", "O", "O", "O", "Zn", "Zn", "Zn", "O", "O", "O", "O", "Zn", "Zn", "Zn", "Zn", "Zn", "O", "Zn", "O", "Zn", "O", "Zn", "O", "Zn", "O", "Zn", "O", "Zn", "O", "Zn", "O", "Zn", "O", "Zn", "O", "Zn", "O", "Zn", "O", "Zn", "O", "Zn", "O", "Zn", "O", "Zn", "O", "Zn", "O", "Zn", "O", "Zn", "O", "Zn", "O", "Zn", "O", "Zn", "O", "Zn", "O", "Zn", "O", "Zn", "O", "Zn", "O", "Zn", "O", "Zn", "O", "Zn", "O", "Zn", "O", "Zn", "O", "Zn", "O", "Zn", "Zn", "Zn", "Zn", "O", "O", "O", "O", "Zn", "Zn", "Zn", "O", "O", "O", "Zn", "O", "Zn", "O", "Zn", "Zn", "O", "O", "Zn", "O", "Zn", "Zn", "O", "O", "Zn", "Zn", "O", "O", "Tl", "Tl", "Tl", "Tl", "Tl", "Tl", "Tl", "Tl", "Tl", "Tl", "Tl", "Tl", "Tl", "Tl", "Tl", "Tl", "Tl", "Tl"], "cartesian_positions_angstrom": [[3.432, 6.096, -15.716], [-3.064, 4.37, -15.59], [-3.18, 7.804, -15.498], [0.176, 7.223, -15.427], [-6.221, 5.52, -15.378], [0.163, 3.706, -15.195], [-1.462, 5.758, -12.957], [1.97, 5.334, -12.983], [-1.526, 9.082, -12.777], [1.785, 8.645, -12.732], [-1.559, 2.214, -12.561], [1.816, 1.862, -12.442], [-1.618, 8.443, -10.258], [-1.627, 3.166, -10.247], [1.617, 8.449, -10.252], [1.627, 3.149, -10.243], [-1.62, 5.09, -10.205], [1.606, 5.071, -10.196], [-4.857, 5.117, -10.034], [4.834, 5.092, -9.962], [-0.001, 5.799, -9.367], [-0.002, 7.778, -9.391], [-3.208, 5.816, -9.33], [3.189, 5.825, -9.325], [-0.006, 0.615, -9.31], [3.223, 7.806, -9.346], [-3.216, 7.8, -9.345], [-0.002, 2.601, -9.33], [0.0, 8.438, -7.505], [-0.004, 5.202, -7.443], [-3.242, 3.219, -7.476], [3.243, 3.222, -7.476], [-0.001, 3.227, -7.464], [-3.224, 5.191, -7.411], [3.215, 5.193, -7.403], [0.002, 10.407, -7.389], [4.849, 5.841, -6.539], [-4.851, 5.842, -6.538], [-1.612, 5.847, -6.536], [1.603, 5.848, -6.532], [1.612, 7.829, -6.537], [-1.612, 7.829, -6.537], [1.622, 2.602, -6.532], [-1.622, 2.601, -6.53], [1.617, 5.225, -4.645], [1.621, 3.247, -4.679], [-1.618, 5.226, -4.648], [-1.62, 3.248, -4.679], [4.857, 5.225, -4.644], [-1.618, 8.473, -4.683], [-4.856, 5.225, -4.644], [1.618, 8.474, -4.683], [0.0, 2.62, -3.74], [0.0, 0.64, -3.74], [-3.239, 2.62, -3.74], [3.239, 5.866, -3.74], [3.239, 2.62, -3.74], [-3.239, 5.866, -3.74], [0.0, 7.846, -3.74], [0.0, 5.866, -3.74], [3.239, 5.233, -1.87], [3.239, 3.253, -1.87], [0.0, 5.233, -1.87], [0.0, 3.253, -1.87], [0.0, 0.008, -1.87], [0.0, 8.479, -1.87], [-3.239, 5.233, -1.87], [-3.239, 3.253, -1.87], [1.619, 2.62, -0.935], [-4.858, 5.866, -0.935], [-1.619, 2.62, -0.935], [4.858, 5.866, -0.935], [-1.619, 7.846, -0.935], [-1.619, 5.866, -0.935], [1.619, 7.846, -0.935], [1.619, 5.866, -0.935], [4.858, 5.233, 0.935], [-1.619, 8.479, 0.935], [1.619, 5.233, 0.935], [1.619, 3.253, 0.935], [-4.858, 5.233, 0.935], [1.619, 8.479, 0.935], [-1.619, 5.233, 0.935], [-1.619, 3.253, 0.935], [3.239, 2.62, 1.87], [-3.239, 5.866, 1.87], [0.0, 2.62, 1.87], [0.0, 0.64, 1.87], [0.0, 7.846, 1.87], [0.0, 5.866, 1.87], [-3.239, 2.62, 1.87], [3.239, 5.866, 1.87], [0.0, 0.008, 3.74], [0.0, 8.479, 3.74], [3.239, 5.233, 3.74], [3.239, 3.253, 3.74], [-3.239, 5.233, 3.74], [-3.239, 3.253, 3.74], [0.0, 5.233, 3.74], [0.0, 3.253, 3.74], [-1.621, 7.841, 4.649], [-1.619, 5.862, 4.677], [1.622, 2.614, 4.647], [-4.859, 5.862, 4.678], [1.618, 7.84, 4.645], [1.621, 5.862, 4.682], [-1.618, 2.614, 4.646], [4.856, 5.862, 4.682], [-4.861, 5.22, 6.531], [-1.617, 5.219, 6.53], [4.85, 5.221, 6.537], [1.627, 5.22, 6.536], [1.635, 3.239, 6.532], [-1.626, 8.464, 6.535], [-1.611, 3.233, 6.539], [1.613, 8.46, 6.537], [3.237, 7.802, 7.392], [0.022, 2.587, 7.405], [-0.014, 7.811, 7.413], [-3.238, 5.847, 7.462], [-0.004, 0.616, 7.473], [0.003, 5.839, 7.474], [-3.234, 7.822, 7.444], [3.238, 5.832, 7.503], [-3.24, 5.223, 9.328], [-3.235, 3.236, 9.311], [-0.025, 10.424, 9.344], [0.018, 5.204, 9.344], [0.047, 3.223, 9.324], [-0.031, 8.439, 9.328], [3.24, 5.178, 9.389], [3.24, 3.197, 9.366], [-1.597, 2.495, 9.974], [1.616, 7.74, 10.038], [-4.868, 5.775, 10.239], [1.621, 5.847, 10.254], [-1.618, 7.716, 10.205], [1.632, 2.47, 10.188], [4.855, 5.843, 10.254], [-1.614, 5.791, 10.242], [-5.052, 4.491, 12.446], [-1.671, 4.856, 12.551], [1.466, 6.018, 12.746], [4.782, 6.495, 12.78], [1.308, 2.709, 12.971], [-1.752, 8.407, 12.942], [-3.393, 6.31, 15.187], [-3.464, 2.902, 15.37], [3.113, 4.6, 15.435], [-0.046, 10.468, 15.544], [-0.188, 7.047, 15.607], [-0.136, 3.518, 15.69], [4.606, 6.95, 18.092], [-1.935, 8.684, 18.208], [-1.954, 5.212, 18.019], [1.541, 1.744, 18.244], [1.425, 8.648, 18.285], [1.422, 5.211, 18.215]]}, "structure_relaxed_in_r2scan": {"lattice_angstrom": [[6.478, 5.226, 0.0], [-6.478, 5.226, 0.0], [2.842, -0.805, 36.377]], "species": ["Tl", "Tl", "Tl", "Tl", "Tl", "Tl", "Tl", "Tl", "Tl", "Tl", "Tl", "Tl", "O", "O", "O", "O", "Zn", "Zn", "Zn", "Zn", "O", "Zn", "O", "O", "O", "Zn", "Zn", "Zn", "O", "Zn", "O", "O", "O", "Zn", "Zn", "Zn", "O", "O", "O", "O", "Zn", "Zn", "Zn", "Zn", "Zn", "O", "Zn", "O", "Zn", "O", "Zn", "O", "Zn", "O", "Zn", "O", "Zn", "O", "Zn", "O", "Zn", "O", "Zn", "O", "Zn", "O", "Zn", "O", "Zn", "O", "Zn", "O", "Zn", "O", "Zn", "O", "Zn", "O", "Zn", "O", "Zn", "O", "Zn", "O", "Zn", "O", "Zn", "O", "Zn", "O", "Zn", "O", "Zn", "O", "Zn", "O", "Zn", "O", "Zn", "O", "Zn", "O", "Zn", "O", "Zn", "O", "Zn", "O", "Zn", "Zn", "Zn", "Zn", "O", "O", "O", "O", "Zn", "Zn", "Zn", "O", "O", "O", "Zn", "O", "Zn", "O", "Zn", "Zn", "O", "O", "Zn", "O", "Zn", "Zn", "O", "O", "Zn", "Zn", "O", "O", "Tl", "Tl", "Tl", "Tl", "Tl", "Tl", "Tl", "Tl", "Tl", "Tl", "Tl", "Tl", "Tl", "Tl", "Tl", "Tl", "Tl", "Tl"], "cartesian_positions_angstrom": [[3.435, 6.165, -15.718], [-3.036, 4.385, -15.637], [-3.21, 7.826, -15.487], [0.149, 7.006, -15.438], [-6.217, 5.411, -15.409], [0.047, 3.543, -15.091], [-1.484, 5.7, -12.96], [1.97, 5.303, -13.007], [-1.538, 8.979, -12.746], [1.831, 8.637, -12.745], [-1.537, 2.098, -12.507], [1.863, 1.934, -12.396], [-1.616, 8.507, -10.24], [-1.626, 3.224, -10.245], [1.619, 8.523, -10.253], [1.632, 3.216, -10.225], [-1.615, 5.154, -10.221], [1.621, 5.146, -10.225], [-4.847, 5.218, -10.152], [4.836, 5.193, -10.09], [0.009, 5.849, -9.365], [0.005, 7.834, -9.4], [-3.206, 5.861, -9.322], [3.202, 5.876, -9.319], [-0.002, 0.653, -9.322], [3.218, 7.862, -9.354], [-3.212, 7.848, -9.34], [-0.001, 2.645, -9.335], [0.002, 8.46, -7.492], [0.0, 5.23, -7.464], [-3.24, 3.244, -7.462], [3.242, 3.248, -7.456], [-0.001, 3.254, -7.453], [-3.228, 5.217, -7.436], [3.225, 5.221, -7.431], [0.004, 10.431, -7.434], [4.859, 5.858, -6.538], [-4.856, 5.86, -6.536], [-1.611, 5.864, -6.533], [1.61, 5.864, -6.53], [1.614, 7.844, -6.541], [-1.61, 7.844, -6.541], [1.62, 2.617, -6.536], [-1.621, 2.616, -6.536], [1.617, 5.228, -4.66], [1.62, 3.25, -4.668], [-1.618, 5.229, -4.663], [-1.62, 3.25, -4.668], [4.858, 5.229, -4.662], [-1.618, 8.477, -4.671], [-4.858, 5.229, -4.661], [1.618, 8.477, -4.672], [0.0, 2.62, -3.74], [0.0, 0.64, -3.74], [-3.239, 2.62, -3.74], [3.239, 5.866, -3.74], [3.239, 2.62, -3.74], [-3.239, 5.866, -3.74], [0.0, 7.846, -3.74], [0.0, 5.866, -3.74], [3.239, 5.233, -1.87], [3.239, 3.253, -1.87], [0.0, 5.233, -1.87], [0.0, 3.253, -1.87], [0.0, 0.008, -1.87], [0.0, 8.479, -1.87], [-3.239, 5.233, -1.87], [-3.239, 3.253, -1.87], [1.619, 2.62, -0.935], [-4.858, 5.866, -0.935], [-1.619, 2.62, -0.935], [4.858, 5.866, -0.935], [-1.619, 7.846, -0.935], [-1.619, 5.866, -0.935], [1.619, 7.846, -0.935], [1.619, 5.866, -0.935], [4.858, 5.233, 0.935], [-1.619, 8.479, 0.935], [1.619, 5.233, 0.935], [1.619, 3.253, 0.935], [-4.858, 5.233, 0.935], [1.619, 8.479, 0.935], [-1.619, 5.233, 0.935], [-1.619, 3.253, 0.935], [3.239, 2.62, 1.87], [-3.239, 5.866, 1.87], [0.0, 2.62, 1.87], [0.0, 0.64, 1.87], [0.0, 7.846, 1.87], [0.0, 5.866, 1.87], [-3.239, 2.62, 1.87], [3.239, 5.866, 1.87], [0.0, 0.008, 3.74], [0.0, 8.479, 3.74], [3.239, 5.233, 3.74], [3.239, 3.253, 3.74], [-3.239, 5.233, 3.74], [-3.239, 3.253, 3.74], [0.0, 5.233, 3.74], [0.0, 3.253, 3.74], [-1.622, 7.842, 4.665], [-1.619, 5.862, 4.668], [1.622, 2.615, 4.662], [-4.858, 5.862, 4.666], [1.618, 7.84, 4.66], [1.62, 5.863, 4.67], [-1.619, 2.615, 4.662], [4.857, 5.863, 4.671], [-4.858, 5.225, 6.534], [-1.619, 5.225, 6.536], [4.85, 5.228, 6.541], [1.624, 5.226, 6.538], [1.632, 3.246, 6.532], [-1.629, 8.473, 6.537], [-1.618, 3.241, 6.54], [1.614, 8.468, 6.536], [3.233, 7.812, 7.43], [0.017, 2.603, 7.432], [-0.013, 7.824, 7.439], [-3.239, 5.862, 7.453], [-0.001, 0.631, 7.454], [0.002, 5.851, 7.459], [-3.238, 7.838, 7.474], [3.235, 5.841, 7.488], [-3.241, 5.253, 9.334], [-3.242, 3.262, 9.317], [-0.021, 10.448, 9.336], [0.022, 5.239, 9.349], [0.042, 3.253, 9.323], [-0.031, 8.462, 9.326], [3.231, 5.201, 9.392], [3.23, 3.216, 9.382], [-1.601, 2.574, 10.076], [1.611, 7.807, 10.141], [-4.872, 5.812, 10.237], [1.622, 5.89, 10.25], [-1.616, 7.765, 10.257], [1.612, 2.514, 10.241], [4.854, 5.886, 10.213], [-1.612, 5.829, 10.235], [-5.125, 4.518, 12.404], [-1.688, 4.727, 12.485], [1.417, 6.04, 12.751], [4.766, 6.377, 12.695], [1.28, 2.733, 13.064], [-1.804, 8.359, 12.982], [-3.287, 6.14, 15.076], [-3.407, 2.802, 15.322], [3.095, 4.344, 15.471], [-0.068, 10.517, 15.518], [-0.186, 7.161, 15.67], [-0.17, 3.621, 15.717], [4.578, 7.012, 18.142], [-2.008, 8.727, 18.392], [-1.952, 5.249, 17.997], [1.587, 1.684, 18.118], [1.481, 8.651, 18.319], [1.423, 5.239, 18.187]]}}, {"contact_face": "(0001)", "contact_strains_percent": [5.8, -1.4], "area_angstrom2": 33.8, "formula": "O32Tl18Zn32", "electron_barrier_eV": 0.17, "hole_barrier_eV": 2.33, "interface_energy_J_per_m2": 0.94, "k_mesh": [6, 6, 1], "largest_force_eV_per_angstrom": 0.09, "relaxation_settled": true, "thickest_mixed_layer_angstrom": 0.0, "contact_atoms": 18, "contact_atoms_over_3.6_angstrom_from_the_semiconductors": 12, "structure_from_the_learned_potential": {"lattice_angstrom": [[3.239, 5.226, 0.0], [-3.239, 5.226, 0.0], [-1.47, -0.944, 39.213]], "species": ["Tl", "Tl", "Tl", "Tl", "Tl", "Tl", "O", "O", "Zn", "Zn", "O", "O", "Zn", "Zn", "O", "O", "Zn", "Zn", "O", "O", "Zn", "Zn", "Zn", "O", "Zn", "O", "Zn", "O", "Zn", "O", "Zn", "O", "Zn", "O", "Zn", "O", "Zn", "O", "Zn", "O", "Zn", "O", "Zn", "O", "Zn", "O", "Zn", "O", "Zn", "O", "Zn", "O", "Zn", "O", "Zn", "Zn", "O", "O", "Zn", "Zn", "O", "O", "Zn", "Zn", "O", "O", "Zn", "Zn", "O", "O", "Tl", "Tl", "Tl", "Tl", "Tl", "Tl", "Tl", "Tl", "Tl", "Tl", "Tl", "Tl"], "cartesian_positions_angstrom": [[2.579, 5.287, -15.626], [-0.568, 7.009, -15.46], [-0.678, 3.5, -15.445], [-2.105, 5.434, -12.982], [1.292, 3.593, -12.72], [1.305, 7.211, -12.47], [1.613, 3.231, -10.244], [-1.628, 3.155, -10.238], [-1.616, 5.078, -10.208], [1.629, 5.132, -10.035], [-0.031, 5.82, -9.348], [0.034, 0.596, -9.331], [0.007, 2.577, -9.349], [-0.026, 7.806, -9.341], [-0.001, 3.22, -7.478], [-0.006, 8.444, -7.473], [-0.014, 5.193, -7.422], [0.01, 10.418, -7.414], [1.616, 5.841, -6.549], [-1.62, 5.849, -6.529], [-1.624, 7.83, -6.527], [1.618, 7.823, -6.537], [1.619, 5.229, -4.654], [1.619, 3.249, -4.675], [-1.619, 5.221, -4.644], [-1.619, 3.242, -4.682], [0.0, 2.62, -3.74], [0.0, 0.64, -3.74], [0.0, 7.846, -3.74], [0.0, 5.866, -3.74], [0.0, 0.008, -1.87], [0.0, 8.479, -1.87], [0.0, 5.233, -1.87], [0.0, 3.253, -1.87], [1.619, 2.62, -0.935], [-1.619, 5.866, -0.935], [-1.619, 2.62, -0.935], [1.619, 5.866, -0.935], [-1.619, 5.233, 0.935], [-1.619, 3.253, 0.935], [1.619, 5.233, 0.935], [1.619, 3.253, 0.935], [0.0, 7.846, 1.87], [0.0, 5.866, 1.87], [0.0, 2.62, 1.87], [0.0, 0.64, 1.87], [0.0, 5.233, 3.74], [0.0, 3.253, 3.74], [0.0, 0.008, 3.74], [0.0, 8.479, 3.74], [-1.619, 2.611, 4.646], [1.619, 5.857, 4.681], [1.619, 2.618, 4.655], [-1.62, 5.864, 4.674], [-1.624, 5.224, 6.527], [1.617, 5.217, 6.537], [-1.616, 3.243, 6.528], [1.619, 3.235, 6.549], [0.013, 7.816, 7.417], [-0.01, 2.59, 7.424], [-0.005, 5.842, 7.471], [-0.001, 0.616, 7.476], [-0.026, 5.209, 9.34], [0.007, 10.43, 9.348], [0.042, 8.448, 9.333], [-0.025, 3.222, 9.345], [-1.603, 7.761, 10.036], [1.632, 7.707, 10.211], [1.611, 5.784, 10.236], [-1.627, 5.861, 10.242], [1.258, 4.617, 12.472], [-2.025, 6.218, 12.717], [1.147, 8.071, 12.977], [-0.082, 6.017, 15.448], [-0.21, 9.545, 15.532], [-0.139, 2.596, 15.568], [1.151, 4.324, 18.288], [1.132, 7.813, 18.249], [-2.079, 6.062, 18.184], [-0.12, 9.551, 20.965], [-0.194, 2.548, 21.01], [-0.199, 6.083, 20.947]]}, "structure_relaxed_in_r2scan": {"lattice_angstrom": [[3.239, 5.226, 0.0], [-3.239, 5.226, 0.0], [-1.217, -0.83, 38.927]], "species": ["Tl", "Tl", "Tl", "Tl", "Tl", "Tl", "O", "O", "Zn", "Zn", "O", "O", "Zn", "Zn", "O", "O", "Zn", "Zn", "O", "O", "Zn", "Zn", "Zn", "O", "Zn", "O", "Zn", "O", "Zn", "O", "Zn", "O", "Zn", "O", "Zn", "O", "Zn", "O", "Zn", "O", "Zn", "O", "Zn", "O", "Zn", "O", "Zn", "O", "Zn", "O", "Zn", "O", "Zn", "O", "Zn", "Zn", "O", "O", "Zn", "Zn", "O", "O", "Zn", "Zn", "O", "O", "Zn", "Zn", "O", "O", "Tl", "Tl", "Tl", "Tl", "Tl", "Tl", "Tl", "Tl", "Tl", "Tl", "Tl", "Tl"], "cartesian_positions_angstrom": [[2.618, 5.256, -15.525], [-0.481, 6.78, -15.545], [-0.653, 3.233, -15.205], [-1.776, 5.366, -12.987], [1.529, 3.642, -12.797], [1.42, 7.209, -12.392], [1.599, 3.292, -10.245], [-1.64, 3.27, -10.219], [-1.645, 5.186, -10.152], [1.592, 5.226, -10.241], [-0.026, 5.888, -9.332], [-0.028, 0.661, -9.336], [-0.003, 2.648, -9.365], [-0.04, 7.878, -9.355], [-0.008, 3.258, -7.461], [-0.014, 8.489, -7.458], [-0.008, 5.23, -7.455], [-0.018, 10.461, -7.455], [1.606, 5.875, -6.534], [-1.632, 5.869, -6.537], [-1.631, 7.85, -6.539], [1.608, 7.857, -6.545], [1.619, 5.233, -4.669], [1.619, 3.254, -4.664], [-1.62, 5.232, -4.67], [-1.62, 3.254, -4.666], [0.0, 2.62, -3.74], [0.0, 0.64, -3.74], [0.0, 7.846, -3.74], [0.0, 5.866, -3.74], [0.0, 0.008, -1.87], [0.0, 8.479, -1.87], [0.0, 5.233, -1.87], [0.0, 3.253, -1.87], [1.619, 2.62, -0.935], [-1.619, 5.866, -0.935], [-1.619, 2.62, -0.935], [1.619, 5.866, -0.935], [-1.619, 5.233, 0.935], [-1.619, 3.253, 0.935], [1.619, 5.233, 0.935], [1.619, 3.253, 0.935], [0.0, 7.846, 1.87], [0.0, 5.866, 1.87], [0.0, 2.62, 1.87], [0.0, 0.64, 1.87], [0.0, 5.233, 3.74], [0.0, 3.253, 3.74], [0.0, 0.008, 3.74], [0.0, 8.479, 3.74], [-1.62, 2.617, 4.671], [1.618, 5.864, 4.668], [1.619, 2.618, 4.671], [-1.62, 5.864, 4.668], [-1.635, 5.232, 6.545], [1.604, 5.233, 6.545], [-1.634, 3.249, 6.539], [1.606, 3.25, 6.54], [-0.015, 7.837, 7.463], [-0.012, 2.606, 7.458], [-0.016, 5.864, 7.463], [-0.017, 0.633, 7.467], [-0.044, 5.251, 9.363], [-0.019, 10.467, 9.37], [-0.01, 8.48, 9.348], [-0.031, 3.261, 9.335], [-1.64, 7.844, 10.236], [1.609, 7.761, 10.172], [1.589, 5.844, 10.25], [-1.651, 5.908, 10.224], [1.314, 4.51, 12.468], [-1.924, 6.165, 12.728], [1.233, 7.87, 12.992], [-0.072, 5.954, 15.392], [-0.147, 9.604, 15.404], [0.008, 2.608, 15.503], [0.972, 4.306, 18.173], [0.966, 7.853, 18.064], [-2.373, 6.168, 18.166], [0.016, 9.49, 20.738], [-0.086, 2.598, 20.983], [-0.019, 6.084, 20.548]]}}], "notes_on_the_results": {"notes": ["at electron barriers under 0.37 eV the Fermi level is inside r²SCAN's own conduction band, whose electrons may hold the barrier up"]}, "run_times": ["structure search with the learned potential PET-MAD, 2 runs (82 to 158 atoms): 343 to 599 s each on 16 vCPUs (AMD EPYC).", "r²SCAN relaxation in our DFT code, 2 runs (82 to 158 atoms): 62 to 140 s each on 16 vCPUs (AMD EPYC).", "r²SCAN single point in our DFT code (158 atoms): 746 s on 16 vCPUs (AMD EPYC).", "r²SCAN single point in our DFT code (82 atoms): 187 s on 16 vCPUs (AMD EPYC)."]}